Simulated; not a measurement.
{"formula": "Sn3N4", "space_group": "Fd-3m", "property": "relaxed structure and ground state", "method": {"name": "LDA", "program": "dft", "in_general": "The crystal is relaxed with density functional theory in a plane-wave PAW code, using LDA, the local density approximation, with spin. DFT starts from a learned potential's guess (PET-MAD or PET-OMat) where that lies near the starting structure, and from the starting structure too where the guess goes far. A few collinear magnetic orders are tried wherever a moment survives, and the relaxation keeps the starting symmetry unless such an order lowers it. All this is at 0 K, for perfectly ordered crystals, without zero-point energy, spin–orbit coupling, a Hubbard U or long-range dispersion forces.", "caveats": ["Its PAW files were made for PBE, and in tests two programs' LDA formation energies typically differed by 0.01 eV per atom, and by 0.02 in oxides."]}, "structure": {"origin_choice": 2, "cell": {"a": 8.972}, "sites": [["Sn", "8a", 0.125, 0.125, 0.125], ["Sn", "16d", 0.5, 0.5, 0.5], ["N", "32e", 0.2589, 0.2589, 0.2589]], "relaxed_in": "LDA", "starting_structure": "a calculated one from the Materials Project", "before_relaxation": {"space_group": "Fd-3m", "origin_choice": 2, "cell": {"a": 9.048}, "sites": [["Sn", "8a", 0.125, 0.125, 0.125], ["Sn", "16d", 0.5, 0.5, 0.5], ["N", "32e", 0.259, 0.259, 0.259]]}}, "values": {"volume_Å3_per_atom": 12.9, "density_g_per_cm3": 7.58, "formation_energy_eV_per_atom": -0.081, "band_gap_eV": 0.7, "least_direct_gap_eV": 0.7, "magnetic_order": "none"}, "notes_on_the_results": {"notes": ["Relaxed Sn₃N₄: space group Fd-3m, 14 atoms in the primitive cell, 12.90 Å³ per atom, 7.58 g/cm³", "Neighbours: Sn1 has 4 N at 2.08 Å [SnN₄ tetrahedron]. Sn2 has 6 N at 2.17 Å [SnN₆ octahedron, angles 86 to 94°]. N has 4 Sn (1 at 2.08 and 3 at 2.17 Å). The shortest Sn–Sn distance is 3.17 Å.", "Formation energy: −0.081 eV per atom, from white Sn (space group I4_1/amd; LDA puts this form 18 meV per atom lower than grey Sn) and N₂ molecules.", "Magnetism: no moments survive from a start with parallel spins.", "Band gap (LDA): 0.70 eV, direct, at Γ."]}, "run_times": {"this_calculation": ["LDA single point, 2 runs (14 atoms): 4 s (4×4×4 k-mesh, spin-polarised) and 4 s (6×6×6 k-mesh) on 4 vCPUs (AMD EPYC).", "LDA relaxation (14 atoms, 5×5×5 k-mesh, 4 steps): 4 s on 4 vCPUs (AMD EPYC).", "LDA single point with band energies, 2 runs (14 atoms, 5×5×5 k-mesh): 3 s (bands at 2 k-points) and 5 s (bands at 47 k-points) on 4 vCPUs (AMD EPYC).", "Together these used 80 vCPU-seconds."]}}